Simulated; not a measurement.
{"formula": "In2O3", "space_group": "R-3c", "property": "point defect", "of": {"defect": "Cr on In's site"}, "method": {"name": "HSE06 supercell at one k-point, with the atoms held where r²SCAN left them after a search in PBEsol, and corrected for its size", "program": "VASP 6.6.1, with our DFT code for the band gap and the permittivities, and pydefect 0.10.1 for the correction", "known_error": "Twelve levels of V to Ni in five semiconductors, none an oxide or halide, lay 0.2 eV too near the valence band on average and up to 0.75."}, "notes": ["Charges from +3 to −1 were calculated, in a supercell of 60 atoms whose images lie 9.7 Å apart. There, at one mean-value k-point, away from Γ, VASP relaxed 32 defect structures with PBEsol, and then, with r²SCAN, the best at each charge that the defect held. A relaxation stops, often at its first step in the second functional, once it is predicted to gain under 4 meV more in the first or 8 meV in the second, and that gain is counted. One that runs out of steps may have up to 50 meV left. The size correction (after Kumagai and Oba) uses a static permittivity of 11.1 to 14.0 by axis.", "Only the nearest neighbours are listed, so longer bonds may be left out.", "The remaining notes are on the crystal's structure and ground state.", "The measured crystal that matches it was made under high pressure, and may be only metastable at normal pressure.", "A real form can lie above another if it is made at high pressure or temperature. DFT can also misrank two forms, as r²SCAN puts rutile above anatase, and hcp Co above bcc.", "The gap of an oxide of Zn, Cd, In or tetravalent Sn in r²SCAN is often half the real one."], "caution": "Some of these results are doubtful; see the notes after them.", "structure": {"cell": {"a": 5.508, "c": 14.561}, "sites": [["In", "12c", 0, 0, 0.143], ["O", "18e", 0.2966, 0, 0.25]], "relaxed_in": "r²SCAN", "starting_structure": "a measured one from the Crystallography Open Database"}, "values": {"host_band_gap_eV": 2.74, "stable_charges": [3, 2, 1, 0], "transition_levels": [{"charges": "+3/+2", "above_valence_band_eV": 0.34, "below_conduction_band_eV": 2.39}, {"charges": "+2/+1", "above_valence_band_eV": 0.77, "below_conduction_band_eV": 1.97}, {"charges": "+1/0", "above_valence_band_eV": 1.43, "below_conduction_band_eV": 1.31}]}, "ground_state": {"method": "r²SCAN", "program": "our DFT code", "energy_above_hull_meV_per_atom": 21, "magnetic_order": "none"}, "notes_on_the_results": {"notes": ["VASP then ran HSE06 on four of the defect's structures and on the perfect cell, with the atoms held. Those are the states that were stable in r²SCAN or might become so, and the hybrid hasn't tested any other charge. The valence-band top is the perfect cell's highest level, moved by r²SCAN's step from its k-point to the true top, and the gap of 2.7 eV is HSE06's by our DFT code.", "As the Fermi level rises through the gap, the defect's charge goes from +3 to +2, then +1, then 0. (+3/+2) lies 0.34 eV above the valence-band top and 2.39 eV below the conduction-band bottom. (+2/+1) lies 0.77 eV above the valence-band top and 1.97 eV below the conduction-band bottom. (+1/0) lies 1.43 eV above the valence-band top and 1.31 eV below the conduction-band bottom. No negative state was found to be stable in the gap.", "Counting from the valence-band top, the study from r²SCAN's energies, in the same gap, has (+3/+2) at 0.95 eV; (+2/+1) at 1.30 eV; (+1/0) at 1.87 eV.", "At a charge of +3, it has 6 O at 1.69 to 2.09 Å, where In had 6 O at 2.13 to 2.26 Å. At a charge of +2, with one unpaired electron and 80% of the atoms' spin on one Cr, it has 6 O at 1.69 to 2.09 Å, where In had 6 O at 2.13 to 2.26 Å. At a charge of +1, with two unpaired electrons and 91% of the atoms' spin on one Cr, it has 6 O at 1.82 to 2.08 Å, where In had 6 O at 2.13 to 2.26 Å. At a charge of 0, with three unpaired electrons and 96% of the atoms' spin on one Cr, it has 6 O at 2.02 to 2.08 Å, where In had 6 O at 2.13 to 2.26 Å.", "At a charge of +3, HSE06 leaves a force of 1.1 eV/Å, net of any in the perfect cell, on an atom, so that state might gain up to some tenths of an eV by relaxing.", "At a charge of +1 and −1 at least one starting structure didn't settle, or rearranged the whole cell, and is left out. Where Cr has a partly filled d or f shell, its levels are less sure, since its structures and spins are r²SCAN's, and a hybrid too can misplace such a shell.", "HSE06 often makes so wide a gap too narrow, by a few tenths of an eV or, in the widest, by over 2 eV, so levels may lie further from one edge or both than is given, and one just inside the true gap may be missed.", "The remaining notes are on the crystal's structure and ground state.", "The crystal lies 21 meV per atom above another structure of this formula, a measured one (COD 2310009) in space group Ia-3."]}, "run_times": {"this_property": ["Our DFT code, r²SCAN single point (10 atoms, 4×4×4 k-mesh): 6 s on 4 vCPUs (Intel Xeon Platinum 8488C).", "Our DFT code, HSE06 single point with band energies, 2 runs (10 atoms, 4×4×4 k-mesh, bands at 1 k-point): 9 to 13 s each on 16 vCPUs (AMD EPYC).", "Our DFT code, r²SCAN single point with band energies (10 atoms, 196 k-points, bands at 4 k-points): 11 s on 4 vCPUs (Intel Xeon).", "Our DFT code, r²SCAN DFPT Γ-point phonons, permittivity and Born charges with their ground state (10 atoms, 5×5×5 k-mesh, further k-points of its own for the field's response): 52 s on 4 vCPUs (Intel Xeon 6975P-C).", "pydefect, finite-size charge corrections, 24 runs: 2 to 4 s each on 4 vCPUs, summing to 55 s.", "Its runs, timed or not, include those on the perfect crystal, and the semilocal search for the defect's structures."]}}